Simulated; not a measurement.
{"formula": "Al2Te2Se", "space_group": "Imm2", "property": "band gap", "method": {"name": "HSE06, without phonons or spin–orbit coupling, but for the values that name the coupling", "program": "dft", "known_error": "In our tests on 150 semiconductors to which it gave 1 to 4 eV, HSE06 missed the measured gap by 0.3 eV on average, and was up to about 1 eV too narrow in ionic ones."}, "notes": ["The change that spin–orbit coupling makes to the gap is from HSE06 made self-consistent with it.", "In our tests on 16 gaps under 4 eV, HSE06 with the coupling was 0.2 eV narrower than measured on average, and it can be 1 eV narrower in an ionic crystal.", "Coordinates of k are in the reciprocal axes of the conventional cell."], "structure": {"cell": {"a": 4.132, "b": 12.202, "c": 5.91}, "sites": [["Al", "4d", 0, 0.1529, 0], ["Te", "4d", 0, 0.3427, 0.2169], ["Se", "2a", 0, 0, 0.2362]], "relaxed_in": "r²SCAN+rVV10", "starting_structure": "a calculated one, made by putting other elements into a structure from the Materials Project or the Crystallography Open Database and relaxing it with the learned potential PET-OMat"}, "values": {"band_gap_eV": 2.7, "gap_type": "direct", "valence_top_at": "zone-boundary point k = (0, 1, 0)", "conduction_bottom_at": "zone-boundary point k = (0, 1, 0)", "least_direct_gap_eV": 2.7, "band_gap_with_spin_orbit_eV": 2.58, "gap_type_with_spin_orbit": "indirect", "least_direct_gap_with_spin_orbit_eV": 2.7}, "ground_state": {"method": "r²SCAN+rVV10", "program": "dft", "energy_above_hull_meV_per_atom": 22, "band_gap_eV": 2.23, "band_gap_with_spin_orbit_eV": 2.17, "magnetic_order": "none"}, "run_times": {"this_property": ["HSE06 single point with band energies (5 atoms, 72 k-points, bands at 2 k-points): 17 s on 16 vCPUs (AMD EPYC).", "HSE06 single point (5 atoms, 32 k-points): 9 s on 16 vCPUs (AMD EPYC).", "HSE06+SOC single point (5 atoms, 32 k-points): 33 s on 16 vCPUs (AMD EPYC).", "Together these used 16 vCPU-minutes."]}}